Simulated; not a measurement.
{"fragment": "CH3CCH", "formula": "C3H4", "face": "Ru(0001)", "about": "Part of a network of reactions for the thermal atomic layer deposition of Ru on itself. The slab was cut from the crystal at rev-vdW-DF2's lattice (a = 2.711, c = 4.276 Å), and is 6.4 Å thick, with its lowest 50% of atoms held. In rev-vdW-DF2's tests of this slab with Cl, CO and an adatom, a finer k-mesh than the energies' moved an energy of adsorption by up to 0.01 eV (0.5%), a wider cell (where the site was the same) by 0.01 eV (0.6%), and more held layers by 0.07 eV (3.3%), where the percentages are of those energies' mean size.", "method": "Plane-wave PAW DFT. rev-vdW-DF2 made the structures and vibrations, from starts that learned potentials proposed, and r²SCAN+rVV10, optB88-vdW and RPBE are single points on those structures. optB88-vdW is close kin to rev-vdW-DF2, so their agreement shows little, and RPBE has no dispersion, so it binds large fragments too weakly. A star marks what is adsorbed. Each fragment is alone in its cell on a clean face, where a film that grows is crowded and rough. Energies are electronic, with no zero-point energy unless they say so. The slab is Ru64, with its lowest 32 atoms held, in a cell of 1.02 nm² by 22.5 Å, with a dipole correction. Its k-mesh is 2×2 shifted for structures and 3×3 shifted for energies, which are extrapolated from a Gaussian smearing of 0.2 eV. Each energy had a search for lower electronic states. rev-vdW-DF2's also tested for a magnet, and the other methods have spin only where it found one. Free molecules and solids were relaxed in rev-vdW-DF2 too, in cells and meshes of their own, and each method has one cutoff for them and the slab. Atoms count as bonded within 1.22 times the sum of their covalent radii plus 0.1 Å, and hollows of different stacking aren't told apart. Wavenumbers are with the slab held still, so by the reduced mass the stretch of a bond to one of its atoms is too low, by up to about half where that atom is much the lighter.", "search": "The learned potential PET-MAD relaxed 48 starts, which were made by docking it at random sites. It then tried 32 changes to the lowest. Another learned potential relaxed 96 more starts. DFT relaxed 2 of the proposed structures.", "known_errors": ["Against 9 binding energies of H, O and small molecules on Ru, Rh and Ir, derived from measurements, the mean absolute error was 0.33 eV (29% of the mean size) in rev-vdW-DF2, 0.49 (43%) in r²SCAN+rVV10, 0.33 (29%) in optB88-vdW and 0.29 (25%) in RPBE. In rev-vdW-DF2, all of them were too strong. RPBE's error is mostly that of NH₃ and two alkanes, which it binds too weakly or not at all. In rev-vdW-DF2, 7 differences between them of over 0.2 eV (0.61 on average) were 25% off, and 100% had the right sign. So rev-vdW-DF2 missed our pass mark (0.2 eV and 25%, with differences under 50% off and 85% right in sign). Trends between faces are barely tested. No measured case had a halogen, a precursor or a large ligand, or was on Mo or a compound.", "A random 75 early fragments were searched again, about three times as hard and from another seed. In rev-vdW-DF2 that found a state over 0.1 eV lower (3% of a mean formation energy) in 6 of them, by at most 0.8 eV. The larger ones among them had had about 50 to 65 starts on PET-MAD, where later ones have 112."], "adsorption_energy_eV": {"reaction": "CH3CCH(g) → CH3CCH*", "rev-vdW-DF2": -3.1, "r²SCAN+rVV10": -3.38, "optB88-vdW": -2.91, "RPBE": -2.11, "range": "1.27 eV, 44% of their mean size (0.47 eV without RPBE)", "signs": "agree"}, "formation_energy_eV": {"reaction": "3 CH4(g) → CH3CCH* + 4 H2(g)", "rev-vdW-DF2": 1.73, "r²SCAN+rVV10": 1.93, "optB88-vdW": 1.86, "RPBE": 2.86, "range": "1.13 eV, 54% of their mean size (0.20 eV without RPBE)", "signs": "agree"}, "desorption": {"about": "Whole, by detailed balance with an ideal gas, assuming that every collision sticks with no barrier, on 15 sites a nm². It may react sooner. The adsorbate's atoms vibrate harmonically on a rigid slab, with imaginary modes and those under 50 cm⁻¹ raised to that, which understates the entropy of what is loosely bound.", "°C": [200, 300, 400], "rev-vdW-DF2_zero_point_change_on_adsorbing_eV": 0.02, "free_energy_of_adsorption_at_10_Pa_eV": {"rev-vdW-DF2": [-1.85, -1.59, -1.33], "r²SCAN+rVV10": [-2.13, -1.87, -1.61], "optB88-vdW": [-1.66, -1.4, -1.14], "RPBE": [-0.86, -0.6, -0.34]}, "log10_rate_constant_per_s": {"rev-vdW-DF2": [-15.6, -9.9, -5.9], "r²SCAN+rVV10": [-18.5, -12.3, -8.0], "optB88-vdW": [-13.5, -8.2, -4.5], "RPBE": [-5.0, -1.2, 1.5], "range": [13.5, 11.1, 9.5], "range_without_RPBE": [5.0, 4.1, 3.5]}}, "in_rev-vdW-DF2": {"bonded": "C to 3 Ru (×2)", "bonds_to_the_slab_Å": {"C1–Ru(s)": [2.13, 2.14, 2.19], "C3–Ru(s)": [2.19, 2.21, 2.22]}, "own_bonds_Å": {"C1–H2": 1.1, "C1–C3": 1.43, "C3–C4": 1.51, "C4–H5": 1.1, "C4–H6": 1.1, "C4–H7": 1.1}, "bader_charge_e": -0.61, "bader_charges_e": {"C1": -0.45, "H2": 0.08, "C3": -0.34, "C4": 0.04, "H5": 0.03, "H6": 0.02, "H7": 0.03}, "work_function_eV": {"clean": 5.3, "with_it": 4.71}, "d_band_centre_of_the_bonded_atoms_when_clean_eV": -1.46, "largest_move_of_a_slab_atom_Å": 0.11, "wavenumbers_cm-1": "105 107 144 217 339 354 369 504 766 836 950 965 1069 1187 1335 1409 1424 2918 2928 2988 3008", "poses_and_their_eV_above_it_on_the_structures_mesh": [["C to 3 Ru (×2)", 0.0], ["C to 2 Ru (×2)", 0.28]], "structure_Å": "C1 0.00 0.00 1.47; H2 0.00 0.62 2.39; C3 -0.01 -1.43 1.60; C4 -0.01 -2.08 2.96; H5 0.90 -1.79 3.51; H6 -0.04 -3.18 2.90; H7 -0.90 -1.75 3.53; Ru(s) -1.45 -0.73 0.07; Ru(s) 1.43 -0.72 0.07; Ru(s) -0.01 1.67 0.06; Ru(s) 0.00 -2.99 0.06"}, "run_times": ["a search for a fragment's poses with the learned potential PET-MAD (71 atoms): 198 s on 16 vCPUs (AMD EPYC).", "relaxations with a learned potential, and not DFT (71 atoms): 19 s on one shared H100.", "rev-vdW-DF2 relaxation of a slab, 3 runs (64 to 71 atoms): 29 to 60 s each on 16 vCPUs (AMD EPYC).", "rev-vdW-DF2 single point on a slab, with a search for lower electronic states, 3 runs (64 to 71 atoms): 16 to 310 s each on 16 vCPUs (AMD EPYC).", "r²SCAN+rVV10 single point on a slab, with a search for lower electronic states, 2 runs (64 to 71 atoms): 130 to 139 s each on 16 vCPUs (AMD EPYC).", "optB88-vdW single point on a slab, with a search for lower electronic states, 2 runs (64 to 71 atoms): 32 to 37 s each on 16 vCPUs (AMD EPYC).", "RPBE single point on a slab, with a search for lower electronic states, 2 runs (64 to 71 atoms): 24 to 30 s each on 16 vCPUs (AMD EPYC).", "rev-vdW-DF2 force constants of an adsorbate by finite differences in the DFT code, 2 runs (71 atoms): 261 to 328 s each on 16 vCPUs (AMD EPYC)."]}